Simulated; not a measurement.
{"formula": "NbO(PO4)", "space_group": "P4/n", "property": "surface energy and band edges", "of": {"face": "(0 0 1)", "termination": "O (out of NbO), with Nb (out of NbO) at 1.76 Å and 4 O at 2.04 Å beneath it as cut"}, "method": {"name": "r²SCAN on a slab, with HSE06 for the band edges that are marked so", "program": "dft", "known_error": "In our tests on ten faces, ionisation energies were on average 0.4 eV off in HSE06 and 0.8 in r²SCAN, and up to 1.1 and 1.7 too low (MgO), and seven faces' affinities 0.3 and 0.4 eV off on average, and up to 0.9 and 1.2; the surface energy is untested."}, "notes": ["The band edges are the crystal's own, and leave out the face's states in the gap.", "The cut isn't flat, but goes round some atoms.", "The cut breaks 4.9 Nb–O (2.35 Å) bonds per nm², for the two new faces together.", "The slab is bare and stoichiometric. A learned potential (PET-OMat) chose its cut and starting positions, from which r²SCAN relaxed it, with its middle held. A reconstruction may have been missed.", "The remaining notes are on the crystal's structure and ground state.", "In a wide-gap oxide of Ti, V, Nb, Ta, Mo or W, the gap in r²SCAN is typically 0 to 15% below the measured edge of absorption, by our tests."], "values": {"surface_energy_J_per_m2": 0.41, "ionisation_energy_eV": 9.31, "electron_affinity_eV": 5.49, "ionisation_energy_hse06_eV": 10.16, "electron_affinity_hse06_eV": 5.2, "gap_at_face_eV": 3.51, "filled_surface_states_above_valence_top_eV": 0.17, "empty_surface_states_below_conduction_bottom_eV": 0.14, "tensile_surface_stress_averaged_over_directions_N_per_m": 0.9, "outer_atoms_move_out_from_slab_middle_A": {"O": 0.14}}, "structure": {"origin_choice": 2, "cell": {"a": 6.419, "c": 4.103}, "sites": [["Nb", "2c", 0.25, 0.25, 0.2813], ["P", "2a", 0.25, 0.75, 0], ["O", "2c", 0.25, 0.25, 0.7098], ["O", "8g", 0.0561, 0.7302, 0.786]], "relaxed_in": "r²SCAN", "starting_structure": "a measured one from the Crystallography Open Database", "slab": {"atoms": 70, "thickness_A": 20.5, "surface_cell": {"a": 6.42, "b": 6.42, "gamma": 90.0}}}, "ground_state": {"method": "r²SCAN", "program": "dft", "energy_above_hull_meV_per_atom": 0, "magnetic_order": "none"}, "run_times": {"this_property": ["The learned potential PET-OMat, first guess at the structure, which DFT may not use (14 atoms): 10 s on 4 vCPUs (AMD EPYC).", "The learned potential PET-OMat, screening and relaxations of candidate slabs (at most 128 atoms, 14 faces): 13 min on 16 vCPUs (AMD EPYC).", "r²SCAN relaxation in a fixed cell, 2 runs (9 k-points, cell with vacuum): 14 s (70 atoms, 5 steps) and 15 s (42 atoms, 7 steps) on 16 vCPUs (AMD EPYC).", "r²SCAN single point, 2 runs (16 k-points, cell with vacuum): 10 s (42 atoms) and 25 s (70 atoms) on 16 vCPUs (AMD EPYC).", "r²SCAN single point, 2 runs: 9 s (14 atoms, 96 k-points) and 24 s (42 atoms, 4 k-points, cell with vacuum) on 4 vCPUs (AMD EPYC).", "r²SCAN single point with band energies (70 atoms, 16 k-points, bands at 11 k-points, cell with vacuum): 25 s on 16 vCPUs (AMD EPYC).", "r²SCAN single point with band energies, 2 runs (14 atoms, bands at 1 k-point): 6 s (45 k-points) and 7 s (54 k-points) on 4 vCPUs (AMD EPYC).", "HSE06 single point with band energies (14 atoms, 45 k-points, bands at 4 k-points): 11 s on 16 vCPUs (AMD EPYC).", "HSE06 single point (42 atoms, 4 k-points, cell with vacuum): 25 s on 16 vCPUs (AMD EPYC).", "Together these used 4.1 vCPU-hours."]}}